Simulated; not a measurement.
{"formula": "RbLiF2", "space_group": "C2/c", "property": "effective masses", "method": {"name": "r²SCAN without spin–orbit coupling or phonons, as the bare bands' conductivity masses, averaged over each edge's carriers at 300 K", "program": "The DFT code and BoltzTraP2 26.3.1", "known_error": "We have no test on bands as narrow as its holes', whose masses depend strongly on the functional, and whose real carriers often hop as small polarons, while in our tests the electrons' masses of 12 semiconductors were 8% off HSE06's."}, "notes": ["A carrier's mass is the harmonic mean over directions.", "The distance to the next band is the least at one k-point, among the states within 0.1 eV of the edge.", "Values are capped at 50 mₑ. A heavier mass is only rough, and the interpolation's noise can make it far too light.", "Coordinates of k are in the reciprocal axes of the conventional cell.", "The remaining notes are on the crystal's structure and ground state.", "The gap of a halide in r²SCAN is typically 25 to 35% too narrow, by our tests."], "caution": "Some of these results are doubtful; see the notes after them.", "structure": {"cell": {"a": 5.784, "b": 11.101, "c": 7.797, "beta": 96.1}, "sites": [["Rb", "8f", 0.2322, 0.0909, 0.4319], ["Li", "8f", 0.2429, 0.1982, 0.8608], ["F", "4e", 0, 0.3139, 0.25], ["F", "4e", 0, 0.8862, 0.25], ["F", "8f", 0.2096, 0.3607, 0.9159]], "relaxed_in": "r²SCAN", "starting_structure": "a calculated one from the Materials Project"}, "values": {"electron_mass_mₑ": 0.56, "electron_masses_by_direction_mₑ": {"along b": 0.53, "at 5° from the normal to the bc plane": 0.56, "at 5° from c": 0.59}, "electron_density_of_states_mass_mₑ": 0.55, "effective_density_of_conduction_states_at_300_K_per_cm3": 1e+19, "conduction_bottom_at": "Γ", "distance_to_the_next_conduction_band_eV": 1.84, "hole_mass_mₑ": 24, "hole_masses_by_direction_mₑ": {"at 17° from c": 15, "at 17° from the normal to the bc plane": 24, "along b": "over 50"}, "hole_density_of_states_mass_mₑ": 32, "effective_density_of_valence_states_at_300_K_per_cm3": 4.5e+21, "valence_top_at": "near k = (0.14, 0.05, −0.21)", "distance_to_the_next_valence_band_eV": 0.0}, "ground_state": {"method": "r²SCAN", "program": "dft", "energy_above_hull_meV_per_atom": 4, "magnetic_order": "none"}, "notes_on_the_results": {"notes": ["Holes, whose edge lies at a point near k = (0.14, 0.05, −0.21): 15.3 mₑ at 17° from c, 24.1 at 17° from the normal to the bc plane and 52 along b, with a harmonic mean of 23.8. Their density-of-states mass, with all bands and valleys, is 32.0 mₑ. At the edge's own wavevector, the next band lies 0.04 eV lower. Among the states within 0.1 eV of the edge, that vertical distance falls to zero.", "HSE06 puts the valence top near k = (0.22, 0, −0.43), so the holes' masses may differ from these."]}, "run_times": {"this_property": ["r²SCAN single point with band energies, 5 runs (16 atoms, 45 k-points): from 7 s (bands at 72 k-points) to 18 s (bands at 320 k-points) on 16 vCPUs (AMD EPYC), summing to 69 s.", "r²SCAN single point with band energies (16 atoms, 45 k-points, bands at 1 k-point): 10 s on 4 vCPUs (AMD EPYC).", "BoltzTraP2, band interpolation and Boltzmann transport (16 atoms, 13 bands, 496 irreducible k-points): 11 s on 4 vCPUs (AMD EPYC).", "Together these used 20 vCPU-minutes."]}}